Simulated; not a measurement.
{"series": "Al(dmap)Cl* → Al(dmap)* + Cl* (dmap is 1-dimethylamino-2-propoxide, C5H12NO), on the clean faces of conductors", "what_changes": "the face", "about": "These values are gathered from the members' own records, and the series may have further members that aren't given here. A pair of members is compared in the methods that have both. The methods disagree on it if two put it in opposite orders, each by more than any stated margin, and it's otherwise too close to tell if one is within that margin. Signs are counted likewise. A percentage is null where the mean size is within the margin. Agreement between methods doesn't show that they're right.", "quantities": [{"quantity": "the reaction's energy, in eV", "methods_and_checks": ["Plane-wave PAW DFT. rev-vdW-DF2 made the structures and vibrations, from starts that learned potentials proposed, and r²SCAN+rVV10, optB88-vdW and RPBE are single points on those structures. optB88-vdW is close kin to rev-vdW-DF2, so their agreement shows little, and RPBE has no dispersion, so it binds large fragments too weakly. A star marks what is adsorbed. Each fragment is alone in its cell on a clean face, where a film that grows is crowded and rough. Energies are electronic, with no zero-point energy unless they say so. Against 9 binding energies of H, O and small molecules on Ru, Rh and Ir, derived from measurements, the mean absolute error was 0.33 eV (29% of the mean size) in rev-vdW-DF2, 0.49 (43%) in r²SCAN+rVV10, 0.33 (29%) in optB88-vdW and 0.29 (25%) in RPBE. In rev-vdW-DF2, all of them were too strong. RPBE's error is mostly that of NH₃ and two alkanes, which it binds too weakly or not at all. In rev-vdW-DF2, 7 differences between them of over 0.2 eV (0.61 on average) were 25% off, and 100% had the right sign. So rev-vdW-DF2 missed our pass mark (0.2 eV and 25%, with differences under 50% off and 85% right in sign). Trends between faces are barely tested. No measured case had a halogen, a precursor or a large ligand, or was on Mo or a compound. In all 26 whole reactions that were checked against tabulated enthalpies (of metal halides, carbonyls and RuO₄), all four methods put the way from the gaseous precursor to the film too far uphill, by a mean 1.6 to 1.9 eV a molecule (47% to 57% of the mean size). Their spread doesn't show this error, and how it's shared among the steps is unknown."], "members": [{"member": "NiAl(100)", "rev-vdW-DF2": -0.16, "r²SCAN+rVV10": -0.2, "optB88-vdW": -0.13, "RPBE": -0.29}, {"member": "NiAl(110)", "rev-vdW-DF2": 0.91, "r²SCAN+rVV10": 0.86, "optB88-vdW": 1.01, "RPBE": 0.73}, {"member": "Ni₂Al₃(10-11)", "rev-vdW-DF2": 0.02, "r²SCAN+rVV10": 0.05, "optB88-vdW": 0.08, "RPBE": -0.07}, {"member": "η₂-CuAl(001)", "rev-vdW-DF2": 0.14, "r²SCAN+rVV10": 0.14, "optB88-vdW": 0.16, "RPBE": 0.0}, {"member": "θ-CuAl₂(001)", "rev-vdW-DF2": 0.38, "r²SCAN+rVV10": 0.44, "optB88-vdW": 0.43, "RPBE": 0.33}, {"member": "θ-CuAl₂(101)", "rev-vdW-DF2": 0.23, "r²SCAN+rVV10": 0.19, "optB88-vdW": 0.34, "RPBE": 0.24}], "agreement": {"margin": 0.05, "all methods but RPBE": {"on_each_member's_sign": {"agree": 5, "disagree": 0, "too_close_to_tell": 1}, "on_each_pair's_order": {"agree": 14, "disagree": 0, "too_close_to_tell": 1}}, "all methods": {"on_each_member's_sign": {"agree": 4, "disagree": 1, "too_close_to_tell": 1}, "on_each_pair's_order": {"agree": 14, "disagree": 0, "too_close_to_tell": 1}}, "r²SCAN+rVV10 against rev-vdW-DF2": {"on_each_member's_sign": {"agree": 5, "disagree": 0, "too_close_to_tell": 1}, "on_each_pair's_order": {"agree": 14, "disagree": 0, "too_close_to_tell": 1}, "mean_difference": -0.00667, "mean_absolute_difference_as_percent_of_the_mean_size": 12.0, "mean_absolute_difference_in_changes_between_members_as_percent_of_their_mean_size": 12.3}, "optB88-vdW against rev-vdW-DF2": {"on_each_member's_sign": {"agree": 5, "disagree": 0, "too_close_to_tell": 1}, "on_each_pair's_order": {"agree": 15, "disagree": 0}, "mean_difference": 0.0617, "mean_absolute_difference_as_percent_of_the_mean_size": 20.1, "mean_absolute_difference_in_changes_between_members_as_percent_of_their_mean_size": 10.3}, "RPBE against rev-vdW-DF2": {"on_each_member's_sign": {"agree": 4, "disagree": 0, "too_close_to_tell": 2}, "on_each_pair's_order": {"agree": 15, "disagree": 0}, "mean_difference": -0.0967, "mean_absolute_difference_as_percent_of_the_mean_size": 32.6, "mean_absolute_difference_in_changes_between_members_as_percent_of_their_mean_size": 19.3}}}, {"quantity": "the barrier, as the rise from the reactants to the highest of them, the top and the products, in eV", "methods_and_checks": ["Plane-wave PAW DFT. rev-vdW-DF2 made the structures and vibrations, from starts that learned potentials proposed, and r²SCAN+rVV10, optB88-vdW and RPBE are single points on those structures. optB88-vdW is close kin to rev-vdW-DF2, so their agreement shows little, and RPBE has no dispersion, so it binds large fragments too weakly. A star marks what is adsorbed. Each fragment is alone in its cell on a clean face, where a film that grows is crowded and rough. Energies are electronic, with no zero-point energy unless they say so. Against 15 barriers of small molecules on Ru, Rh, Ir and NiAl, derived from measurements (three are those of functionals that match molecular beams, one of them RPBE), the mean absolute error was 0.41 eV (46% of the mean size) in rev-vdW-DF2, 0.50 (55%) in r²SCAN+rVV10, 0.35 (39%) in optB88-vdW and 0.16 (18%) in RPBE. On average rev-vdW-DF2 put the 7 from the gas 0.56 eV (77%) too low, the 5 splittings on the surface 0.29 eV (31%) too low and the 3 recombinations 0.28 eV (22%) too high. In rev-vdW-DF2, 29 differences between them of over 0.2 eV (0.87 on average) were 58% off, and 86% had the right sign. So rev-vdW-DF2 missed our pass mark (0.2 eV and 25%, with differences under 50% off and 85% right in sign). RPBE met it. Trends between faces are barely tested. No measured case had a halogen, a precursor or a large ligand, or was on Mo or a silicide. In all 26 whole reactions that were checked against tabulated enthalpies (of metal halides, carbonyls and RuO₄), all four methods put the way from the gaseous precursor to the film too far uphill, by a mean 1.6 to 1.9 eV a molecule (47% to 57% of the mean size). Their spread doesn't show this error, and how it's shared among the steps is unknown."], "members": [{"member": "NiAl(100)", "rev-vdW-DF2": 0.12, "r²SCAN+rVV10": 0.14, "optB88-vdW": 0.11, "RPBE": 0.06}, {"member": "NiAl(110)", "note": "The minimum just after the top lies 0.25 eV below the products apart, so the way back from there is that much higher.", "rev-vdW-DF2": 0.91, "r²SCAN+rVV10": 0.86, "optB88-vdW": 1.01, "RPBE": 0.73}, {"member": "Ni₂Al₃(10-11)", "rev-vdW-DF2": 0.39, "r²SCAN+rVV10": 0.38, "optB88-vdW": 0.44, "RPBE": 0.45}, {"member": "η₂-CuAl(001)", "note": "On a rigid slab the saddle has no imaginary mode, so its lowest one is left out of the rates.", "rev-vdW-DF2": 0.42, "r²SCAN+rVV10": 0.47, "optB88-vdW": 0.42, "RPBE": 0.47}, {"member": "θ-CuAl₂(001)", "note": "The top moves an atom of the slab by 0.88 Å, so it doesn't simply lie on the face as that was cut. ", "rev-vdW-DF2": 0.49, "r²SCAN+rVV10": 0.58, "optB88-vdW": 0.44, "RPBE": 0.52}, {"member": "θ-CuAl₂(101)", "rev-vdW-DF2": 0.54, "r²SCAN+rVV10": 0.69, "optB88-vdW": 0.57, "RPBE": 0.6}], "agreement": {"margin": 0.05, "all methods but RPBE": {"on_each_member's_sign": {"agree": 6, "disagree": 0}, "on_each_pair's_order": {"agree": 11, "disagree": 0, "too_close_to_tell": 4}}, "all methods": {"on_each_member's_sign": {"agree": 6, "disagree": 0}, "on_each_pair's_order": {"agree": 11, "disagree": 0, "too_close_to_tell": 4}}, "r²SCAN+rVV10 against rev-vdW-DF2": {"on_each_member's_sign": {"agree": 6, "disagree": 0}, "on_each_pair's_order": {"agree": 13, "disagree": 0, "too_close_to_tell": 2}, "mean_difference": 0.0417, "mean_absolute_difference_as_percent_of_the_mean_size": 12.9, "mean_absolute_difference_in_changes_between_members_as_percent_of_their_mean_size": 29.8}, "optB88-vdW against rev-vdW-DF2": {"on_each_member's_sign": {"agree": 6, "disagree": 0}, "on_each_pair's_order": {"agree": 11, "disagree": 0, "too_close_to_tell": 4}, "mean_difference": 0.02, "mean_absolute_difference_as_percent_of_the_mean_size": 8.4, "mean_absolute_difference_in_changes_between_members_as_percent_of_their_mean_size": 21.5}, "RPBE against rev-vdW-DF2": {"on_each_member's_sign": {"agree": 6, "disagree": 0}, "on_each_pair's_order": {"agree": 12, "disagree": 0, "too_close_to_tell": 3}, "mean_difference": -0.00667, "mean_absolute_difference_as_percent_of_the_mean_size": 15.3, "mean_absolute_difference_in_changes_between_members_as_percent_of_their_mean_size": 35.3}}}]}